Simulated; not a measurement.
{"formula": "LaYAsSe", "space_group": "R3m", "property": "optical response and colour of a metal", "method": {"name": "r²SCAN+rVV10", "program": "dft", "known_error": "In our tests on 21 metals, its reflectance near 633 nm missed the measured one by 4 percentage points in the median, but by 19 to 28 in copper, TiN and AuAl₂, and in an earlier test by 38 in VN."}, "notes": ["The spectrum is that of independent particles, without local fields or spin–orbit coupling. The free electrons' damping isn't calculated, but taken as 0.1 eV. The transitions between bands are smeared by 0.1 eV, and their lifetimes, which would smooth peaks and dips, are left out.", "A reflectance is a flat surface's at normal incidence, and the colour is that of its mirror reflection in daylight. They and ε are means over polarisations. The film is free-standing and has that mean ε, and the sunlight is AM1.5G. The sphere is far smaller than the wavelength, and a value for a range is a mean over photon energy.", "r²SCAN+rVV10 misplaces the f levels of La, so the transitions from or to them are unreliable.", "The lowest plasmon is taken as the first energy at which ε₁ rises through zero with an ε₂ under 2, or under 5 if that zero is sharp. The strongest peak of energy loss can lie far higher."], "structure": {"cell": {"a": 4.197, "c": 20.725}, "sites": [["La", "3a", 0, 0, 0], ["Y", "3a", 0, 0, 0.4933], ["As", "3a", 0, 0, 0.7519], ["Se", "3a", 0, 0, 0.2412]], "relaxed_in": "r²SCAN+rVV10", "starting_structure": "a calculated one from the Alexandria database"}, "values": {"unscreened_plasma_energy_of_free_electrons_eV": 4.47, "polarisation_of_plasmon_and_onset": "none, as they are those of the mean ε", "lowest_plasmon_eV": 1.55, "interband_onset_eV": null, "width_of_clear_window_above_plasmon_eV": 0.42, "reflectance_percent": {"450 nm": 28, "550 nm": 24, "633 nm": 14, "650 nm": 13}, "permittivity_at_633_nm": {"ε1": 4.7, "ε2": 1.2}, "interband_ε2": {"0.5 eV": 5.0, "0.75 eV": 2.0, "1 eV": 0.89, "1.25 eV": 0.47, "1.5 eV": 0.4, "2 eV": 1.1, "3 eV": 5.5, "5 eV": 8.4}, "colour_CIELAB": {"L*": 54, "a*": -8, "b*": -9, "C*": 12}, "sunlight_absorbed_by_an_opaque_piece_percent": 56, "daylight_through_a_10_nm_film_percent": 69, "width_of_hyperbolic_range_eV": 0.0, "absorption_of_a_small_sphere_in_water_um2_per_um3": {"400 to 700 nm": 8.5, "700 to 1350 nm": 24}, "mean_interband_ε2_from_800_to_2500_nm": 1.4}, "ground_state": {"method": "r²SCAN+rVV10", "program": "dft", "energy_above_hull_meV_per_atom": 19, "magnetic_order": "none"}, "notes_on_the_results": {"notes": ["With the transitions between bands, the lowest plasmon lies at 1.55 eV, where the mean ε₁ rises through zero and ε₂, with the free electrons' part, is 0.96. By axis, the lowest plasmons are: 1.54 eV across c and 1.57 eV along c.", "Up to 8 eV, the mean ε₂ of the transitions between bands has a local peak of 8.7 at 4.8 eV. It is already over 1 at 0.3 eV, the lowest energy that is looked at, so no onset is given. But it falls under 1 higher up. Counting only energies below 5 eV, it stays there longest from 0.97 eV, and that stretch ends at 1.98 eV. It stays under 1 from the plasmon up to 1.98 eV, which is a clear window of 0.42 eV.", "At 633 nm, depending on the polarisation, it reflects 16% across c and 12% along c, a contrast of 3 points by the unrounded values.", "Between 0.5 and 5 eV, a small sphere of it in water absorbs with its most prominent peak at 1.35 eV, where its cross-section for each volume is 121 μm² per μm³ and ε is −3.4 + 1.1i for the polarisation that absorbs most. The sphere's plasmon needs ε₁ near −3.5 and a small ε₂.", "From 6.74 eV to 7.16 eV, ε₁ is negative for one polarisation and positive for another. But to count as hyperbolic it has to be larger in size than ε₂ in both, and no such range is 0.05 eV wide. Within that stretch it comes nearest at 7.06 eV, where ε is −0.89 + 7.7i across c and 0.98 + 8.5i along c."]}, "run_times": {"this_property": ["r²SCAN+rVV10 single point with independent-particle optics (4 atoms, 784 k-points, 74 bands, k·p interpolation between the k-points): 64 s on 4 vCPUs (AMD EPYC)."]}}